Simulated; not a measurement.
{"formula": "BaCa4Cu2N4", "space_group": "P4/ncc", "property": "phonon spectrum", "method": {"name": "harmonic phonons by finite displacements in r²SCAN", "program": "The DFT code for the forces and phonopy 4.13 for the interpolation, with our own scripts for the force constants and sums", "known_error": "In our tests of r²SCAN on insulators without moments, the highest optical frequency at Γ, without any longitudinal shift, was typically 1.3% from the measured one (91 crystals) and the entropy at 298 K 1.2% (62), with nine in ten within about 6 and 4%, but one soft polar mode was 30% too low."}, "notes": ["The force constants are from frozen waves at 6 distinct wavevectors, on a superlattice that is at least 16 Å across.", "The LO–TO splitting is from Born charges and ε∞ found by perturbation theory with r²SCAN.", "The optical frequencies at Γ are without the shift of the longitudinal modes.", "The sums over the modes are given whether or not the crystal survives to each temperature, and leave out anharmonicity and thermal expansion.", "An instability between the calculated wavevectors could be missed, as could a weak one to a uniform strain.", "The Debye temperature is that of a Debye spectrum with the same mean frequency, and can lie far from the usual one, which rests on the sound waves.", "The dispersion's lines are in the reciprocal axes of the conventional cell, and run from Γ up to the wave that doubles the primitive cell. A point with * is interpolated, which is least sure for the lowest branches, and can make a real mode imaginary. At ζ = 0 the longitudinal modes have their shift for that direction. Only the lowest and the highest modes are listed, and … stands for the rest."], "caution": "The crystal's structure or ground state is in some doubt; see the notes after the results.", "values": {"has_imaginary_modes": false, "highest_frequency_cm-1": 679, "optical_frequencies_at_gamma_cm-1": [58, 58, 59, 59, 59, 69, 74, 74, 84, 84, 97, 99, 99, 100, 100, 113, 117, 118, 118, 119, 119, 127, 127, 128, 129, 130, 130, 134, 134, 135, 137, 145, 156, 156, 164, 164, 164, 164, 166, 168, 174, 174, 176, 176, 176, 184, 188, 189, 189, 190, 190, 192, 195, 198, 198, 199, 199, 206, 210, 214, 214, 217, 233, 234, 239, 239, 239, 246, 248, 248, 249, 251, 251, 263, 264, 264, 270, 270, 273, 280, 284, 285, 285, 291, 292, 292, 296, 298, 303, 306, 313, 313, 316, 316, 325, 328, 335, 344, 344, 353, 359, 359, 360, 372, 372, 375, 385, 393, 393, 405, 413, 427, 446, 559, 572, 572, 583, 607, 607, 609, 609, 609, 616, 616, 617, 618, 632, 659, 660], "highest_longitudinal_frequency_at_gamma_cm-1": 679, "frequencies_at_zone_boundary_cm-1": {"Z": [34, 34, 34, 34, 55, 55, 59, 59, 82, 82, 82, 82, 100, 100, 100, 100, 105, 105, 107, 107, 118, 118, 119, 119, 119, 119, 120, 120, 136, 136, 136, 136, 141, 141, 152, 152, 155, 155, 155, 155, 157, 157, 172, 172, 172, 172, 182, 182, 182, 182, 186, 186, 191, 191, 196, 196, 198, 198, 205, 205, 205, 205, 213, 213, 235, 235, 238, 238, 238, 238, 247, 247, 254, 254, 260, 260, 260, 260, 266, 266, 279, 279, 280, 280, 289, 289, 293, 293, 293, 293, 305, 305, 306, 306, 313, 313, 313, 313, 339, 339, 351, 351, 351, 351, 358, 358, 381, 381, 382, 382, 382, 382, 415, 415, 432, 432, 588, 588, 588, 588, 595, 595, 615, 615, 615, 615, 619, 619, 641, 641, 674, 674], "X": [50, 50, 52, 52, 58, 58, 71, 71, 74, 74, 81, 81, 86, 86, 102, 102, 110, 110, 114, 114, 123, 123, 124, 124, 125, 125, 131, 131, 132, 132, 134, 134, 137, 137, 138, 138, 151, 151, 160, 160, 166, 166, 171, 171, 173, 173, 177, 177, 181, 181, 186, 186, 191, 191, 193, 193, 199, 199, 207, 207, 215, 215, 222, 222, 229, 229, 231, 231, 237, 237, 241, 241, 246, 246, 248, 248, 257, 257, 265, 265, 269, 269, 270, 270, 282, 282, 294, 294, 297, 297, 298, 298, 305, 305, 314, 314, 337, 337, 341, 341, 346, 346, 352, 352, 371, 371, 384, 384, 392, 392, 399, 399, 415, 415, 435, 435, 563, 563, 582, 582, 597, 597, 612, 612, 612, 612, 627, 627, 631, 631, 642, 642], "R": [53, 53, 53, 53, 65, 65, 65, 65, 81, 81, 81, 81, 100, 100, 100, 100, 111, 111, 111, 111, 118, 118, 118, 118, 125, 125, 125, 125, 131, 131, 131, 131, 147, 147, 147, 147, 157, 157, 157, 157, 161, 161, 161, 161, 171, 171, 171, 171, 180, 180, 180, 180, 191, 191, 191, 191, 205, 205, 205, 205, 221, 221, 221, 221, 233, 233, 233, 233, 239, 239, 239, 239, 251, 251, 251, 251, 262, 262, 262, 262, 270, 270, 270, 270, 286, 286, 286, 286, 298, 298, 298, 298, 311, 311, 311, 311, 341, 341, 341, 341, 346, 346, 346, 346, 382, 382, 382, 382, 396, 396, 396, 396, 414, 414, 414, 414, 589, 589, 589, 589, 609, 609, 609, 609, 615, 615, 615, 615, 633, 633, 633, 633], "M": [53, 53, 57, 57, 68, 68, 77, 77, 78, 78, 78, 78, 82, 82, 95, 95, 103, 103, 109, 109, 114, 114, 123, 123, 125, 125, 130, 130, 132, 132, 132, 132, 133, 133, 151, 151, 158, 158, 161, 161, 169, 169, 171, 171, 175, 175, 176, 176, 178, 178, 186, 186, 190, 190, 200, 200, 207, 207, 211, 211, 216, 216, 216, 216, 225, 225, 229, 229, 232, 232, 241, 241, 249, 249, 252, 252, 256, 256, 258, 258, 264, 264, 268, 268, 281, 281, 293, 293, 294, 294, 297, 297, 301, 301, 302, 302, 339, 339, 344, 344, 358, 358, 364, 364, 378, 378, 383, 383, 386, 386, 403, 403, 414, 414, 433, 433, 565, 565, 574, 574, 604, 604, 615, 615, 617, 617, 625, 625, 627, 627, 637, 637], "A": [55, 55, 55, 55, 73, 73, 73, 73, 86, 86, 86, 86, 87, 87, 87, 87, 110, 110, 110, 110, 117, 117, 117, 117, 118, 118, 118, 118, 139, 139, 139, 139, 145, 145, 145, 145, 154, 154, 154, 154, 169, 169, 169, 169, 171, 171, 171, 171, 182, 182, 182, 182, 201, 201, 201, 201, 210, 210, 210, 210, 211, 211, 211, 211, 228, 228, 228, 228, 234, 234, 234, 234, 256, 256, 256, 256, 257, 257, 257, 257, 262, 262, 262, 262, 292, 292, 292, 292, 298, 298, 298, 298, 299, 299, 299, 299, 342, 342, 342, 342, 361, 361, 361, 361, 385, 385, 385, 385, 398, 398, 398, 398, 411, 411, 411, 411, 591, 591, 591, 591, 604, 604, 604, 604, 616, 616, 616, 616, 631, 631, 631, 631]}, "dispersion_cm-1": {"(ζ, 0, 0)": {"ζ = 0": [0, 0, 0, 58, 58, 59, 59, 59, 69, 73, 73, 84, 84, 97, 99, 100, 100, 112, 113, "…", 617, 618, 632, 659, 660], "ζ = 1/4*": [27, 31, 50, 51, 57, 59, 66, 68, 74, 75, 76, 77, 87, 89, 100, "…", 622, 626, 631, 650, 654], "ζ = 1/2": [50, 50, 52, 52, 58, 58, 71, 71, 74, 74, 81, 81, 86, 86, 102, 102, 110, 110, 114, 114, 123, 123, 124, 124, 125, 125, 131, 131, 132, 132, "…", 612, 612, 612, 612, 627, 627, 631, 631, 642, 642]}, "(ζ, ζ, 0)": {"ζ = 0": [0, 0, 0, 58, 58, 59, 59, 59, 69, 73, 73, 84, 84, 97, 99, 100, 100, 112, 113, "…", 617, 618, 632, 659, 660], "ζ = 1/4*": [38, 39, 51, 56, 57, 66, 69, 72, 74, 77, 78, 79, 84, 88, 94, "…", 623, 629, 630, 642, 650], "ζ = 1/2": [53, 53, 57, 57, 68, 68, 77, 77, 78, 78, 78, 78, 82, 82, 95, 95, 103, 103, 109, 109, 114, 114, 123, 123, 125, 125, 130, 130, 132, 132, "…", 615, 615, 617, 617, 625, 625, 627, 627, 637, 637]}, "(0, 0, ζ)": {"ζ = 0": [0, 0, 0, 58, 58, 59, 59, 59, 72, 73, 73, 84, 84, 97, 99, 99, 100, 100, 113, 117, 118, 118, 119, 119, "…", 618, 632, 659, 660, 679], "ζ = 1/4*": [17, 17, 40, 50, 50, 57, 58, 59, 77, 78, 78, 84, 84, 99, 99, 99, 100, 100, 114, 115, 116, 116, "…", 619, 634, 650, 668, 678], "ζ = 1/2": [34, 34, 34, 34, 55, 55, 59, 59, 82, 82, 82, 82, 100, 100, 100, 100, 105, 105, 107, 107, 118, 118, 119, 119, 119, 119, 120, 120, 136, 136, 136, 136, 141, 141, 152, 152, 155, 155, 155, 155, 157, 157, "…", 595, 595, 615, 615, 615, 615, 619, 619, 641, 641, 674, 674]}}, "density_of_states": {"bin_width_cm-1": 40, "percent_of_modes": [0, 7, 9, 13, 13, 10, 10, 9, 6, 6, 4, 0, 0, 0, 4, 7, 1]}, "mean_frequency_cm-1": 263, "mean_frequency_by_element_cm-1": {"Ba": 82, "Ca": 213, "Cu": 178, "N": 400}, "debye_temperature_of_the_mean_frequency_K": 505, "widest_gap_cm-1": 113, "branch_groups": [{"branches": 116, "range_cm-1": [0, 446], "kinetic_energy_percent": {"Ca": 41, "N": 29, "Cu": 19, "Ba": 10}}, {"branches": 16, "range_cm-1": [559, 679], "kinetic_energy_percent": {"N": 89, "Cu": 10}}], "zero_point_energy_meV_per_atom": 48.9, "vibrational_free_energy_meV_per_atom": {"50 K": 49, "100 K": 46, "200 K": 33, "298 K": 10, "600 K": -98, "1000 K": -298}, "vibrational_entropy_J_per_K_mol_atoms": {"50 K": 2.2, "100 K": 7.5, "200 K": 17.8, "298 K": 25.8, "600 K": 41.7, "1000 K": 54.1}, "isochoric_heat_capacity_J_per_K_mol_atoms": {"50 K": 4.5, "100 K": 11.2, "200 K": 18.4, "298 K": 21.3, "600 K": 23.9, "1000 K": 24.5}, "isochoric_specific_heat_at_298_K_J_per_g_K": 0.487, "mean_on_site_force_constant_N_per_m": {"Ba": 67, "Ca": 119, "Cu": 178, "N": 152}, "rms_displacement_along_one_axis_at_298_K_Å": {"Ba": 0.108, "Ca": 0.086, "Cu": 0.088, "N": 0.094}, "rms_displacement_along_one_axis_at_0_K_Å": {"Ba": 0.042, "Ca": 0.048, "Cu": 0.044, "N": 0.061}, "rms_displacement_by_axis_at_298_K_Å": {"Ba": {"c": 0.131, "perpendicular to c": 0.094}, "Ca": {"c": 0.083, "perpendicular to c": 0.088}, "Cu": {"c": 0.074, "perpendicular to c": 0.094}, "N": {"c": 0.081, "perpendicular to c": 0.1}}}, "structure": {"origin_choice": 2, "cell": {"a": 8.228, "c": 12.42}, "sites": [["Ba", "4c", 0.25, 0.25, 0.1555], ["Ca", "16g", 0.0839, 0.6306, 0.0877], ["Cu", "8f", 0.097, 0.903, 0.25], ["N", "16g", 0.0693, 0.6245, 0.8963]], "relaxed_in": "r²SCAN", "starting_structure": "a measured one from the Crystallography Open Database"}, "ground_state": {"method": "r²SCAN", "program": "dft", "energy_above_hull_meV_per_atom": 0, "magnetic_order": "none"}, "notes_on_the_results": {"notes": ["The zone's boundary is listed only where a wave doubles the cell. The softest mode there has 34% of its kinetic energy on Ca, 33% on Ba, 20% on Cu and 13% on N, and moves the atoms mostly perpendicular to c.", "The remaining notes are on the crystal's structure and ground state.", "In r²SCAN, a gap as narrow as this crystal's is often half the real one, or less."]}, "run_times": {"this_property": ["r²SCAN single point, 80 runs: from 31 s to 4.0 min (both of those: 44 atoms, 64 k-points) on 16 vCPUs, summing to 3.0 h.", "r²SCAN DFPT permittivity and Born charges with their ground state (44 atoms, 75 k-points, further k-points of its own for the field's response): 3.4 min on 16 vCPUs (AMD EPYC).", "phonopy, phonon spectrum and thermal properties from given force constants (44 atoms): 7 s on 4 vCPUs (AMD EPYC).", "phonopy, phonon density of states from given force constants (44 atoms): 3 s on 4 vCPUs (AMD EPYC).", "phonopy, phonon dispersion from given force constants (44 atoms): 2 s on 4 vCPUs (AMD EPYC).", "Together these used 50 vCPU-hours."]}}